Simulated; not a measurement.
{"formula": "AgHgSI", "space_group": "P2_12_12_1", "property": "relaxed structure and formation energy", "method": {"name": "r²SCAN+rVV10", "program": "dft"}, "notes": ["A learned potential took the relaxation's first steps, and DFT finished it. No distortion of lower symmetry was looked for, except any that an order of spins or orbitals brings, so the crystal may be unstable against one.", "The values with spin–orbit coupling rest on a further run, with no atom moved. All the others leave it out.", "The hull is built from a list of measured and predicted phases of these elements, in the same method. Most of those were relaxed by a learned potential and then loosely by DFT, which in a few left the potential's cell as it was.", "In our tests the cohesive energies of 22 transition metals missed by 0.4 eV per atom on average, and a compound carries its elements' errors in proportion.", "r²SCAN+rVV10 puts Cu's and Ag's filled d levels too high, so such a compound's gap is typically 0.6 to 1.1 eV too narrow, and can close."], "values": {"formation_energy_eV_per_atom": -0.263, "energy_above_hull_meV_per_atom": 0, "cohesive_energy_eV_per_atom": 2.37, "band_gap_eV": 1.77, "gap_is_direct": true, "least_direct_gap_eV": 1.77, "density_g_per_cm3": 6.73, "volume_Å3_per_atom": 28.82, "magnetic_order": "none", "formation_energy_with_spin_orbit_eV_per_atom": -0.26, "band_gap_with_spin_orbit_eV": 1.7, "least_direct_gap_with_spin_orbit_eV": 1.7, "dimensions_of_bonding": 3, "is_polar": false, "nearest_neighbours_Å": {"Hg–S": 2.37, "Ag–S": 2.55, "Ag–I": 2.77}, "neighbours": {"Ag": "2 S at 2.55 and 2.61 Å and 2 I at 2.77 and 2.91 Å [AgS₂I₂ tetrahedron, angles 98 to 127°]", "Hg": "2 S at 2.37 Å (170° apart) and 2 I at 3.42 and 3.45 Å [HgS₂I₂, with angles of 84 to 170°; 1 more I at 3.68 Å]", "S": "2 Hg at 2.37 Å and 2 Ag at 2.55 and 2.61 Å", "I": "2 Ag at 2.77 and 2.91 Å (93° apart) and 2 Hg at 3.42 and 3.45 Å"}, "shortest_distances_of_other_pairs_Å": {"Hg–Hg": 3.57, "Ag–Hg": 3.64}, "lowest_mixture_of_other_formulas": [{"formula": "Ag2HgSI2", "space_group": "Cmc2_1", "share_of_atoms": 0.75, "formation_energy_eV_per_atom": -0.26, "structure_is_from": "the Materials Project"}, {"formula": "HgS", "space_group": "P3_221", "share_of_atoms": 0.25, "formation_energy_eV_per_atom": -0.242, "structure_is_from": "the Materials Project"}], "energy_above_that_mixture_meV_per_atom": -7}, "measured": ["Measured on AgHgSI (high-temperature orthorhombic): density 6.67 g/cm³ (directly measured density).", "Measured on AgHgSI (low-temperature orthorhombic): density 6.68 g/cm³ (X-ray density).", "Measured on AgHgSI (Pmma): volume 29.06 Å³/atom (diffraction)."], "structure": {"cell": {"a": 7.089, "b": 7.693, "c": 8.456}, "sites": [["Ag", "4a", 0.1069, 0.1722, 0.3957], ["Hg", "4a", 0.2515, 0.7287, 0.4851], ["S", "4a", 0.0004, 0.3604, 0.1549], ["I", "4a", 0.0097, 0.3837, 0.6486]], "relaxed_in": "r²SCAN+rVV10", "before_relaxation": {"source": "a calculated one from the Materials Project", "space_group": "P2_12_12_1", "cell": {"a": 7.137, "b": 7.7, "c": 8.662}, "sites": [["Ag", "4a", 0.0969, 0.1714, 0.3912], ["Hg", "4a", 0.242, 0.729, 0.4914], ["S", "4a", 0.0052, 0.3564, 0.1508], ["I", "4a", 0.0007, 0.3747, 0.642]]}}, "notes_on_the_results": {"notes": ["Through its 2 S and 2 I, Ag shares corners with 4 Ag (Ag–I/S–Ag 93 to 138°) and 8 Hg. Through its 2 S and 2 I, Hg shares corners with 8 Ag and 4 Hg (Hg–S/I–Hg 98 to 106°).", "The formation energy is relative to fcc Ag, solid Hg, orthorhombic S₈ and solid I₂.", "Another structure of this formula, a measured one (COD 1509375) in space group Pmma, lies 2 meV per atom below the crystal, which counts as a tie, and has nearly the same volume.", "No moments survive from a start with parallel spins.", "The band gap is direct, at Γ."], "on_the_method": {"known_error": "On compounds with a large volume per atom in our tests, it missed measured formation enthalpies by 0.06 eV per atom and volumes by 1.7% on average. Its competing phases and elements may have used any of our builds. Put on one zero, their energies agreed within 0.13 meV per atom in nine of ten, but about one magnetic run in fifty ended in another state."}}, "run_times": {"relaxation_and_ground_state": ["r²SCAN+rVV10 single point, 2 runs (16 atoms): 31 s (3×3×3 k-mesh) and 58 s (24 k-points, spin-polarised) on 4 vCPUs (Intel Xeon).", "r²SCAN+rVV10 single point (16 atoms, 96 k-points): 14 s on 16 vCPUs (AMD EPYC).", "r²SCAN+rVV10 relaxation (16 atoms, 24 k-points, 7 steps): 15 s on 16 vCPUs (AMD EPYC).", "r²SCAN+rVV10 single point with band energies (16 atoms, 24 k-points, bands at 54 k-points): 20 s on 16 vCPUs (AMD EPYC).", "r²SCAN+rVV10 single point with band energies (16 atoms, 24 k-points, bands at 4 k-points): 34 s on 4 vCPUs (Intel Xeon).", "r²SCAN+rVV10+SOC single point with band energies (16 atoms, 3×3×3 k-mesh, bands at 11 k-points): 31 s on 16 vCPUs (AMD EPYC).", "Together these used 30 vCPU-minutes."]}}